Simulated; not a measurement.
{"formula": "BiInS3", "space_group": "Ama2", "property": "band gap", "method": {"name": "HSE06, without phonons or spin–orbit coupling, but for the values that name the coupling", "program": "dft", "known_error": "In our tests on 150 semiconductors to which it gave 1 to 4 eV, HSE06 missed the measured gap by 0.3 eV on average, and was up to about 1 eV too narrow in ionic ones."}, "notes": ["HSE06's band edges were sought on its k-mesh, at points where the ground state's bands lie at or near their edges, and where its own levels pointed to a narrower gap. So a place that symmetry doesn't fix is usually taken from those bands, and is only rough.", "The change that spin–orbit coupling makes to the gap is from HSE06 made self-consistent with it.", "In our tests on 16 gaps under 4 eV, HSE06 with the coupling was 0.2 eV narrower than measured on average, and it can be 1 eV narrower in an ionic crystal.", "Coordinates of k are in the reciprocal axes of the conventional cell."], "caution": "The crystal's structure or ground state is in some doubt; see the notes after the results.", "values": {"band_gap_eV": 1.88, "gap_type": "indirect", "valence_top_at": "near k = (0.15, 0, 0)", "conduction_bottom_at": "Γ", "least_direct_gap_eV": 2.11, "least_direct_gap_at": "Γ", "band_gap_with_spin_orbit_eV": 1.78, "least_direct_gap_with_spin_orbit_eV": 2.02}, "measured": ["Measured on InBiS3 (Pnma): band gap 1.3 eV (film, 500 nm, optical absorption)."], "structure": {"cell": {"a": 3.812, "b": 19.267, "c": 6.848}, "sites": [["Bi", "4b", 0.25, 0.1553, 0], ["In", "4b", 0.25, 0.3554, 0.0147], ["S", "4b", 0.25, 0.0829, 0.3372], ["S", "4b", 0.25, 0.2345, 0.6322], ["S", "4b", 0.25, 0.4224, 0.3378]], "relaxed_in": "r²SCAN+rVV10", "starting_structure": "a calculated one from the Alexandria database"}, "ground_state": {"method": "r²SCAN+rVV10", "program": "dft", "energy_above_hull_meV_per_atom": 69, "band_gap_eV": 1.49, "band_gap_with_spin_orbit_eV": 1.42, "magnetic_order": "none"}, "notes_on_the_results": {"notes": ["At their nearest, the two edges' k-points lie 0.25 Å⁻¹ apart.", "The remaining notes are on the crystal's structure and ground state.", "The crystal lies 69 meV per atom above another structure of this formula, one built by analogy with a form of InSbS₃, in space group Pnma."]}, "run_times": {"this_property": ["HSE06 single point with band energies, 2 runs (10 atoms): 13 s (18 k-points, bands at 1 k-point) and 31 s (60 k-points, bands at 3 k-points) on 16 vCPUs (AMD EPYC).", "HSE06+SOC single point with band energies (10 atoms, 18 k-points, bands at 1 k-point): 94 s on 16 vCPUs (AMD EPYC).", "Together these used 37 vCPU-minutes."]}}